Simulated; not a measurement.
{"formula": "Mg5Ag6Sn", "space_group": "Cmmm", "property": "electric field gradients and quadrupole couplings", "method": {"name": "r²SCAN", "program": "dft", "known_error": "In our tests on 74 crystals, 83 quadrupole couplings of various elements lay typically 10% from the measured ones, and within 25% four times in five, though small ones can be far off."}, "notes": ["The gradients are for atoms at rest. Vzz is the tensor's principal value of largest size. A coupling is the size of eQVzz/h, for the isotope's tabulated quadrupole moment Q (Stone, IAEA, INDC(NDS)-0833, 2021). A site's number counts its element's sites in the structure's order.", "Spin–orbit coupling is left out, which can move the gradients at and beside Sn. In our tests it moved some heavy elements' by next to nothing, and Bi's in Bi₂Se₃ by over half."], "caution": "Some of these results are doubtful; see the notes after them.", "structure": {"cell": {"a": 4.638, "b": 13.946, "c": 6.831}, "sites": [["Mg", "2a", 0, 0, 0], ["Mg", "4i", 0, 0.3313, 0], ["Mg", "4j", 0, 0.3355, 0.5], ["Ag", "4l", 0, 0.5, 0.2305], ["Ag", "8n", 0, 0.171, 0.2469], ["Sn", "2d", 0, 0, 0.5]], "relaxed_in": "r²SCAN", "starting_structure": "a calculated one from the Alexandria database"}, "values": {"sites": {"Mg1": {"Vzz_1e21_V_per_m2": 1.06, "asymmetry": 0.51, "Vzz_axis": "along c", "isotope": "25Mg", "quadrupole_coupling_size_MHz": 5.09, "highest_NQR_line_MHz": 1.46}, "Mg2": {"Vzz_1e21_V_per_m2": -0.17, "asymmetry": 0.41, "Vzz_axis": "along b", "isotope": "25Mg", "quadrupole_coupling_size_MHz": 0.813, "highest_NQR_line_MHz": 0.237}, "Mg3": {"Vzz_1e21_V_per_m2": -0.54, "asymmetry": 0.06, "Vzz_axis": "along c", "isotope": "25Mg", "quadrupole_coupling_size_MHz": 2.58, "highest_NQR_line_MHz": 0.774}, "Ag1": {"Vzz_1e21_V_per_m2": -1.28, "asymmetry": 0.06}, "Ag2": {"Vzz_1e21_V_per_m2": 0.85, "asymmetry": 0.2}, "Sn": {"Vzz_1e21_V_per_m2": 1.85, "asymmetry": 0.69}}}, "ground_state": {"method": "r²SCAN", "program": "dft", "energy_above_hull_meV_per_atom": 16, "magnetic_order": "none"}, "notes_on_the_results": {"notes": ["At Mg2, a coarser mesh of k-points changes the gradient by 6%.", "At Ag1, Ag2 and Sn, a coarser mesh of k-points may change the gradient by up to a quarter, or by 0.04 × 10²¹ V/m² where it is small."]}, "run_times": {"this_property": ["r²SCAN single point with electric field gradients, 2 runs (12 atoms): 11 s (432 k-points) and 17 s (900 k-points) on 16 vCPUs (AMD EPYC)."]}}